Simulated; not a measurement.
{"title": "GaF leaving (*Sb)₂(*SbF)GaF, on bare GaSb(110) (after 1 F₂)", "sort": "desorption of a product", "process": "chemical etching, by neutral molecules or atoms in a vacuum, with no ions, light or solvent", "equation": "(*Sb)₂(*SbF)GaF → the surface without it + GaF(g)", "notation": "A star marks an atom that is bound to the rest of the solid, a dot a dangling bond, and (g) one molecule or atom in the gas.", "surface": "bare GaSb(110). The surface had already been through *Ga + *Sb + F₂(g) → *Ga–F + *Sb–F. Each earlier step gave the lowest such product that a search found, whatever its barrier.", "series": [{"series": "A surface atom desorbs with its end groups (the earlier steps: 1 × F₂ on one cation; what leaves with it: F)", "what_changes": "the surface and its site", "here": "bare GaSb(110); Ga"}, {"series": "A surface atom desorbs with its end groups (the surface: bare GaSb(110); the earlier steps: 1 × X₂ on one Ga; what leaves with it: X; the atom: Ga)", "what_changes": "the halogen X", "here": "F"}], "method": {"slab": "The slab was cut from the bulk crystal, with 5 atomic layers and a bare, relaxed back. The lowest 2 are held. For this record DFT relaxed all but the 24 held atoms of the slab's 62 (Ga₃₀Sb₃₀F₂), in a periodic cell of 12.95 by 12.21 Å at 90° (1.58 nm²) that is 25 Å high.", "dft": "Plane-wave PAW DFT, with a cutoff of 570 eV (around which the plane waves fade out), a 2×2 mesh of k-points shifted from Γ by 0.5 and 0.5 of a step, Gaussian smearing of 0.01 eV and a dipole correction. Each gas is one molecule in a box, at the same cutoff. Structures were converged on r²SCAN+rVV10's own forces, to 0.03 eV/Å unless a doubt says otherwise, by our optimiser, in which a learned potential only chooses the next point. Each energy is then a single point with a search for lower electronic states, magnetic ones included. The values in HSE06-D3(BJ), rev-vdW-DF2 and RPBE are such single points on r²SCAN+rVV10's structures, and not those methods' own minima or saddles. RPBE has no dispersion term, so can put a state that dispersion binds, as it does a large adsorbed molecule, far too high.", "search": "Paths were searched with the potential PET-MAD (PET-MAD-S 1.6, learned from r²SCAN without spin), with D3(BJ) added. From 1 choice of reacting atoms it relaxed 95 poses with the bonds half made, tried to climb from 3 of them to saddles, and drove the bonds from 10 other starts, and found 10 paths, repeats included. 4 of the lowest paths were then tried in DFT. The record gives the lowest, preferring those without side reactions. Each saddle has a negative curvature in DFT, and was followed down on both sides. A lower path, or another reaction altogether, may exist. Beside those counts, a second search from 21 new starts, with another learned potential, offered DFT two further paths. The lowest product was also sought by a second search, from new starts.", "zero_point_terms": "They are harmonic, from the vibrations of 13 atoms at and around the reacting bonds, with all the others held."}, "known_errors": ["This sort of step hasn't been checked against measurements. Where 17 saddles from the same search were set against experiments, mostly for small molecules on silicon and metals, r²SCAN+rVV10's energy from the gas was off by 0.38 eV on average (70% of their mean size), and too low in 16.", "In a random 44 steps with a whole barrier, a harder search from another seed moved that by a mean 0.04 eV (3%), and lowered no highest saddle by over 0.05 eV, but in two it found only a barrier 0.3 or 0.5 eV (5 or 48%) higher. Of eight with a partial or stray path, it lowered one by 1.05 eV (75% of those barriers' mean). Of 11 with no barrier, it gave a saddle in one. ", "Energies are electronic ones, extrapolated to no smearing, with no zero-point, thermal or entropy terms and no spin–orbit coupling. They hold for this slab and coverage, and the slab's size wasn't varied for this case.", "A surface that earlier steps prepared may not be in its lowest form. "], "reacting_bonds": {"mechanism_searched": "The reacting Ga atom and its F are drawn away from every atom that holds them. They may rest on others before they desorb.", "site_and_mechanism": "directly", "bonds_to_break": ["Ga49–Sb43", "Ga49–Sb55", "Ga49–Sb59"]}, "outcome": "One saddle was found on the path. The step's largest rise is from the surface before the step to the products apart. The group first moves to another site (Ga49–Ga53 and Ga49–Sb60 formed), so the saddles are those of that move, and not of its leaving.", "values": [{"quantity": "barrier, for a move to another site", "definition": "The energy of the saddle less that of the surface before the step.", "eV": {"r²SCAN+rVV10": 1.75, "HSE06-D3(BJ)": 1.93, "rev-vdW-DF2": 1.26, "RPBE": 1.36}, "agreement": "The slab's 3 methods with dispersion span 0.67 eV, or 38% of r²SCAN+rVV10's value.", "zero_point_term_to_add_eV": {"r²SCAN+rVV10": -0.04}}, {"quantity": "reverse barrier, for a move to another site", "definition": "The energy of the saddle less that of the path's end.", "eV": {"r²SCAN+rVV10": 0.86, "HSE06-D3(BJ)": 0.94, "rev-vdW-DF2": 0.73, "RPBE": 0.87}, "agreement": "The slab's 3 methods with dispersion span 0.21 eV, or 24% of r²SCAN+rVV10's value.", "zero_point_term_to_add_eV": {"r²SCAN+rVV10": -0.02}}, {"quantity": "largest rise", "definition": "Each method's own largest rise from one state to a later one, between the reactants and the products, among the states that it calculated. In r²SCAN+rVV10 it's from the surface before the step to the products apart.", "eV": {"r²SCAN+rVV10": 1.88, "HSE06-D3(BJ)": 2.01, "rev-vdW-DF2": 1.26, "RPBE": 1.36}, "agreement": "The slab's 3 methods with dispersion span 0.75 eV, or 40% of r²SCAN+rVV10's value.", "zero_point_term_to_add_eV": {"r²SCAN+rVV10": -0.05}}, {"quantity": "reaction energy", "definition": "The energy of the products apart less that of the surface before the step. It's negative where the step releases energy. The surface after is the lowest of 2 relaxed forms.", "eV": {"r²SCAN+rVV10": 1.88, "HSE06-D3(BJ)": 2.01, "rev-vdW-DF2": 1.23, "RPBE": 0.85}, "agreement": "The slab's 3 methods with dispersion agree on the sign, and span 0.78 eV, or 41% of r²SCAN+rVV10's value. RPBE, without dispersion, has the same sign as r²SCAN+rVV10.", "zero_point_term_to_add_eV": {"r²SCAN+rVV10": -0.05}}, {"quantity": "reaction energy before anything leaves, for a move to another site", "definition": "The energy of the path's end less that of the surface before the step.", "eV": {"r²SCAN+rVV10": 0.89, "HSE06-D3(BJ)": 0.98, "rev-vdW-DF2": 0.53, "RPBE": 0.48}, "agreement": "The slab's 3 methods with dispersion agree on the sign, and span 0.45 eV, or 51% of r²SCAN+rVV10's value. RPBE, without dispersion, has the same sign as r²SCAN+rVV10.", "zero_point_term_to_add_eV": {"r²SCAN+rVV10": -0.02}}, {"quantity": "desorption energy of what leaves", "definition": "The energy of the products apart less that of the path's end. It includes the surface's relaxation afterwards, and no barrier to it was searched for.", "eV": {"r²SCAN+rVV10": 0.99, "HSE06-D3(BJ)": 1.02, "rev-vdW-DF2": 0.7, "RPBE": 0.37}, "agreement": "The slab's 3 methods with dispersion agree on the sign, and span 0.32 eV, or 32% of r²SCAN+rVV10's value. RPBE, without dispersion, has the same sign as r²SCAN+rVV10.", "zero_point_term_to_add_eV": {"r²SCAN+rVV10": -0.03}}], "notes": ["A separate search over sites and conformers found no product of this equation alone that lies more than 0.05 eV below this path's."], "states": {"about": "All of these are r²SCAN+rVV10's, unless a key names another method. An atom's number is its place in the cell, and a bonded neighbour is any atom within about 1.3 times the sum of the covalent radii, which at a saddle can be a mere contact. Energies count from the surface before the step, with any arriving gas far away. An imaginary wavenumber is from DFT's curvature along a direction that the optimiser's model gave, so its size is a lower limit. Atoms' moments are Hirshfeld's. A slab's gap and edges are those of the whole thin slab at its k-points, surface states and underside included, so they aren't the material's own. Those points omit Γ, so they can overstate even the slab's gap, and serve only to compare states. Where a molecule has no bound empty level, its LUMO is a state of its box. The dipole is the whole cell's, and is positive where its positive end is on top.", "in_order": [{"state": "the surface before the step", "is": "a minimum", "energy_eV": 0.0, "lengths_Å": {"Ga49–Sb43": 2.65, "Ga49–Sb55": 2.76, "Ga49–Sb59": 2.62}, "bonded_neighbours_Å": {"Sb43": "Ga28 2.62, Ga39 2.65, Ga49 2.65, Ga37 2.66", "Ga49": "F61 1.78, Sb59 2.62, Sb43 2.65, Sb55 2.76", "Sb55": "F62 1.94, Ga51 2.64, Ga40 2.66, Ga49 2.76", "Sb59": "Ga53 2.61, Ga49 2.62, Ga38 2.66"}, "bader_charges_e": {"Sb43": -0.38, "Ga49": 0.85, "Sb55": 0.41, "Sb59": -0.24}, "gap_eV": {"r²SCAN+rVV10": 1.32, "HSE06-D3(BJ)": 1.67}, "band_edges_from_the_vacuum_eV": {"r²SCAN+rVV10": {"highest_filled": -5.5, "lowest_empty": -4.18}, "HSE06-D3(BJ)": {"highest_filled": -5.64, "lowest_empty": -3.98}}, "dipole_e_Å": -0.34}, {"state": "the path's start", "is": "a minimum", "energy_eV": 0.0, "lengths_Å": {"Ga49–Sb43": 2.65, "Ga49–Sb55": 2.77, "Ga49–Sb59": 2.62}}, {"state": "the saddle", "is": "a saddle", "energy_eV": 1.75, "lengths_Å": {"Ga49–Sb43": 3.28, "Ga49–Sb55": 5.16, "Ga49–Sb59": 2.94}, "imaginary_wavenumber_per_cm": 91, "bonded_neighbours_Å": {"Sb43": "Ga28 2.63, Ga37 2.68, Ga39 2.73, Ga49 3.28, Sb59 3.51", "Ga49": "F61 1.80, Sb60 2.88, Sb59 2.94, Sb43 3.28", "Sb55": "F62 1.97, Ga51 2.62, Ga40 2.67", "Sb59": "Ga53 2.62, Ga38 2.74, Ga49 2.94, Sb43 3.51"}, "bader_charges_e": {"Sb43": -0.31, "Ga49": 0.69, "Sb55": 0.53, "Sb59": -0.07}, "moments_muB": {"cell": 0.0}, "gap_eV": {"r²SCAN+rVV10": 0.34, "HSE06-D3(BJ)": 0.58}, "dipole_e_Å": -0.09, "other_bonds_since_the_reactants": "Ga49–Sb60 formed"}, {"state": "the path's end", "is": "a minimum", "energy_eV": 0.89, "lengths_Å": {"Ga49–Sb43": 4.99, "Ga49–Sb55": 7.55, "Ga49–Sb59": 4.07}, "bonded_neighbours_Å": {"Sb43": "Ga28 2.63, Ga37 2.66, Ga39 2.78, Sb59 2.99", "Ga49": "F61 1.76, Ga53 2.54, Sb60 2.94", "Sb55": "F62 1.97, Ga51 2.63, Ga40 2.67", "Sb59": "Ga53 2.71, Ga38 2.73, Sb43 2.99"}, "bader_charges_e": {"Sb43": -0.29, "Ga49": 0.77, "Sb55": 0.51, "Sb59": -0.1}, "gap_eV": {"r²SCAN+rVV10": 1.14, "HSE06-D3(BJ)": 1.46}, "dipole_e_Å": -0.36, "other_bonds_since_the_reactants": "Sb43–Sb59, Ga49–Ga53 and Ga49–Sb60 formed"}, {"state": "the surface after the step", "is": "a minimum", "bonded_neighbours_Å": {"Sb43": "Ga28 2.63, Ga37 2.66, Ga39 2.80, Sb59 3.01", "Sb55": "F62 1.97, Ga51 2.63, Ga40 2.67", "Sb59": "Ga53 2.64, Ga38 2.74, Sb43 3.01"}, "bader_charges_e": {"Sb43": -0.29, "Sb55": 0.5, "Sb59": -0.1}, "gap_eV": {"r²SCAN+rVV10": 1.08, "HSE06-D3(BJ)": 1.39}, "band_edges_from_the_vacuum_eV": {"r²SCAN+rVV10": {"highest_filled": -5.22, "lowest_empty": -4.14}, "HSE06-D3(BJ)": {"highest_filled": -5.34, "lowest_empty": -3.95}}, "dipole_e_Å": -0.06, "other_bonds_since_the_reactants": "Sb43–Sb59 formed"}, {"state": "the leaving gas", "is": "a molecule of GaF", "bonded_neighbours_Å": {"Ga49": "F61 1.78"}, "bader_charges_e": {"Ga49": 0.76}, "homo_lumo_gap_eV": {"r²SCAN+rVV10": 5.24, "HSE06-D3(BJ)": 5.77}}]}, "structures": {"about": "Positions in Å of the reacting groups and the atoms that hold them, with the vacuum along +z. The minima and saddles are r²SCAN+rVV10's. The slab is periodic in its plane, so two bonded atoms may be printed a cell apart.", "the path's start": "Ga28 4.29 3.03 10.58; Ga37 2.19 -0.06 12.83; Ga38 2.15 6.00 12.85; Ga39 6.44 -0.05 12.85; Ga40 6.45 6.09 12.68; Sb43 4.32 1.53 12.74; Ga49 4.00 3.05 14.90; Ga51 8.84 3.40 14.42; Ga53 0.01 3.49 14.47; Sb55 6.41 4.40 14.73; Sb59 2.11 4.83 15.24; Sb60 2.16 -1.31 15.19; F61 4.17 1.91 16.25; F62 6.63 5.73 16.12", "the saddle": "Ga28 4.29 3.00 10.60; Ga37 2.23 0.05 12.69; Ga38 2.30 5.83 12.84; Ga39 6.36 0.07 12.91; Ga40 6.54 5.98 12.76; Sb43 4.25 1.80 12.95; Ga49 2.70 1.27 15.79; Ga51 8.77 3.51 14.40; Ga53 -0.02 3.44 14.41; Sb55 6.52 4.67 15.09; Sb59 2.47 4.08 14.94; Sb60 2.19 -1.44 14.96; F61 4.41 0.95 16.27; F62 7.46 6.20 15.90", "the path's end": "Ga28 4.30 3.05 10.57; Ga37 2.10 -0.03 12.63; Ga38 2.33 5.77 12.88; Ga39 6.35 0.15 12.94; Ga40 6.58 6.05 12.82; Sb43 4.07 1.74 12.84; Ga49 0.46 0.85 16.17; Ga51 9.03 3.53 14.45; Ga53 0.29 2.90 14.67; Sb55 6.82 4.79 15.16; Sb59 2.85 3.78 14.66; Sb60 2.08 -1.31 14.99; F61 0.36 0.34 17.85; F62 7.79 6.37 15.84"}, "run_times": ["search for the lowest product with the learned potential PET-MAD and D3(BJ), 2 runs (62 atoms): 97 to 105 s each on 16 vCPUs (AMD EPYC).", "r²SCAN+rVV10 relaxation, with the learned potential PET-MAD choosing the steps, 8 runs (60 to 62 atoms): 87 to 326 s each on 16 vCPUs (AMD EPYC, AMD EPYC 9755, Intel Xeon).", "r²SCAN+rVV10 single point, with a search for lower electronic states, 12 runs (60 to 62 atoms): 145 to 1,152 s each on 16 vCPUs (AMD EPYC, Intel Xeon).", "r²SCAN+rVV10 relaxation of a molecule in the DFT code, with the learned potential PET-MAD choosing the steps, 2 runs (2 atoms): 15 to 16 s each on 8 vCPUs (AMD EPYC).", "r²SCAN+rVV10 single point of a molecule in the DFT code, with a search for lower electronic states, 2 runs (2 atoms): 18 s each on 8 vCPUs (AMD EPYC).", "relaxations with the learned potential PET-MAD and D3(BJ) (62 atoms): 69 s on 8 vCPUs (Intel Xeon).", "search for the step's paths with the learned potential PET-MAD and D3(BJ) (62 atoms): 902 s on 16 vCPUs (AMD EPYC).", "starts for a second search with the learned potential PET-MAD and D3(BJ) (62 atoms): 85 s on 8 vCPUs (Intel Xeon).", "searches for saddles and their ends with a learned potential, and not DFT (62 atoms): 35 s on one shared H100.", "single points on a second search's paths with the learned potential PET-MAD and D3(BJ) (62 atoms): 41 s on 4 vCPUs (AMD EPYC).", "r²SCAN+rVV10 search for saddles and their ends in the DFT code, with the learned potential PET-MAD choosing the steps (62 atoms): 7,136 s on 16 vCPUs (Intel Xeon).", "first guesses at the step's saddles with the learned potential PET-MAD and D3(BJ) (62 atoms): 136 s on 16 vCPUs (AMD EPYC).", "relaxations with a learned potential, and not DFT (60 atoms): 8 s on one shared H100.", "checks of the proposed structures with the learned potential PET-MAD and D3(BJ) (62 atoms): 26 s on 8 vCPUs (Intel Xeon).", "rev-vdW-DF2 single point of a molecule in the DFT code, with a search for lower electronic states (2 atoms): 11 s on 8 vCPUs (AMD EPYC).", "RPBE single point of a molecule in the DFT code, with a search for lower electronic states (2 atoms): 7 s on 8 vCPUs (AMD EPYC).", "HSE06-D3(BJ) single point of a molecule in the DFT code, with a search for lower electronic states (2 atoms): 13 s on 8 vCPUs (AMD EPYC).", "rev-vdW-DF2 single point, with a search for lower electronic states (62 atoms): 105 s on 16 vCPUs (AMD EPYC).", "RPBE single point, with a search for lower electronic states (62 atoms): 79 s on 16 vCPUs (AMD EPYC).", "HSE06-D3(BJ) single point, with a search for lower electronic states (62 atoms): 25 s on one H100.", "rev-vdW-DF2 single points on 3 structures in the DFT code, with a search for lower electronic states (62 atoms): 786 s on 16 vCPUs (Intel Xeon).", "RPBE single points on 3 structures in the DFT code, with a search for lower electronic states (62 atoms): 1,120 s on 16 vCPUs (Intel Xeon).", "HSE06-D3(BJ) single points on 3 structures in the DFT code, with a search for lower electronic states (62 atoms): 89 s on one H100.", "r²SCAN+rVV10 force constants by finite differences in the DFT code, 4 runs (60 to 62 atoms): 1,337 to 15,318 s each on 16 vCPUs (AMD EPYC, Intel Xeon).", "r²SCAN+rVV10 force constants by finite differences in the DFT code (2 atoms): 27 s on 8 vCPUs (AMD EPYC)."]}